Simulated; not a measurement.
{"property": "core-level binding energies and their shifts (XPS)", "surface": "bare Pt(111)", "species": "What this step leaves on the surface.", "step": "Dissociative adsorption, on bare Pt(111): SiH₂Cl₂ dissociates at its bond to Cl", "equation": "SiH₂Cl₂ → SiH₂Cl* + Cl*", "notation": "A star marks what is bound to the surface.", "molecules": ["SiH₂Cl₂, dichlorosilane (DCS)"], "structure_from": "r²SCAN+rVV10 in our DFT code relaxed it, after a search with a learned potential. In that functional the step's energy is -1.57 eV, where a negative one is downhill. That doesn't show that the step occurs, and the product may have lower forms.", "series": ["Core levels after a step on several surfaces: SiH₂Cl₂ dissociates at its bond to Cl, changing the surface", "Core levels after a step on bare Pt(111): a precursor of Si dissociates at its bond to Cl, changing the rest of the precursor", "Core levels after a step on bare Pt(111): SiH₂Cl₂ loses one Cl after another, the first as it arrives from the gas, changing the number of ligands already lost"], "slab": "The slab was cut from the bulk crystal, with 4 atomic layers. The lowest 2 are held at the bulk's places. Here its cell has 64 Pt, Si, 2 H and 2 Cl in all, on 1.07 nm², which makes 0.94 of the added species per nm².", "definition": "A binding energy is the energy that takes one electron out of that atom's core shell, with the other electrons relaxed and the nuclei held, as in the main line of an X-ray photoelectron spectrum (XPS). It counts from the Fermi level. For a shift from a gas, the clean face's work function is added. A shift is this line less the other, so that a positive one is a higher binding energy. Its initial-state part is the change in the depth of the shell's Kohn–Sham level without a hole, and its final-state part is the rest, which is negative where the hole is better screened. Satellites, multiplets and vibrations are left out.", "method": "Plane-wave PAW DFT in VASP 6.6.1, in r²SCAN, RPBE and PBEsol, all on that one structure, with a cutoff of 450 eV, real-space projectors, Gaussian smearing of 0.15 eV, a Γ-centred 3×3 mesh, and the Coulomb kernel cut off across the vacuum. The PAW files are Pt, Si_GW, H and Cl_GW. Each energy is the difference of two self-consistent total energies, with and without the hole (ΔSCF). The hole is spherical and has no spin, and the rest of the core is frozen. The runs have no spin. The electron goes to the Fermi level. Our own classical correction, for a charge and its mirror image with the calculated dipole, takes out the repulsion of the hole's periodic images. Charges are Bader's, from critic2, and count the hole's own. They're only a rough guide to a shift, since a hole makes its atom's basin swell, and the border between two atoms of one element moves easily. So a species' gain of Bader electrons overstates what the hole draws from the slab, most of all where its atom is bonded to the surface. A bond here is a distance within about 0.4 Å of the sum of two covalent radii. For H that is 0.3 Å, so a line's fragment may be named without an H that bridges to the surface.", "scale": "The calculation gives only differences, so each functional is made to match one measured line of each element, which no shift depends on: Si 2p3/2 at 107.1 eV in SiH4 gas (our estimate from the 107.3 eV that Ozaki et al., 2016 give for Si 2p, which we take for the doublet's centre); Cl 2p3/2 at 207.39 eV in HCl gas (as given by Beach, 1985); Pt 4f7/2 at 71.07 eV from the Fermi level in platinum (as given by NIST Technical Note 1289).", "known_errors": "Our lab check was on faces of metals, clean and with atoms or small molecules. r²SCAN missed 19 measured shifts of the substrate's own top atoms by 0.07 eV on average, or 20% of their mean size (RPBE by 0.06 eV and PBEsol by 0.06 eV), and by 0.1 at most, and had the right sign in 15 of the 15 of 0.2 eV or more. It missed 34 binding energies by 0.20 eV on average, or 0.05% (RPBE by 0.26 eV and PBEsol by 0.27 eV), and by 0.7 at most. In a change of those from one species or surface to another it missed by 0.29 eV, or 23% of the changes' mean size. That met our own marks. It had no case like this one, with such a species on this sort of substrate, so these values' errors may be larger. On the molecules by which we chose the PAW files, r²SCAN's shifts differed on average from those of all-electron PySCF, whose whole core relaxes, by 0.18 eV for Si (7%; 6 molecules; 0.11 eV in the final-state part alone), 0.09 eV for Cl (3%; 7 molecules; 0.03 eV in the final-state part alone) and 0.03 eV for Pt (2%; 3 molecules; 0.05 eV in the final-state part alone). In tests on Al, Cu or Ru, a line moved by 0.02 eV on average and 0.07 at most with the holes twice as far apart, at the same coverage (6 holes, in PBEsol); by 0.01 eV on average and 0.02 at most with a finer k-mesh (6 holes, in PBEsol); by 0.04 eV on average and 0.14 at most with a cutoff of 600 eV and exact projectors (6 holes, in r²SCAN). At the top of a tall species the holes' distance moved one by 0.11 eV. No thicker slab of a metal was tested. No shift of a surface species from a free molecule was checked against measurements, and such a one also has the error of the face's vacuum level. The lines are for this coverage, and include the field of the species in the other cells. In three PBEsol tests outside metals, a quarter of the coverage moved a line by 0.14 to 0.37 eV, or 14 to 27% of the species' change to the vacuum level. A line also depends on its structure: bonds 0.02 Å shorter moved one molecule's Hf 4f by 0.22 eV.", "doubts_on_the_structure": ["The program warned of the electronic state or energy of the surface after the step (unconfirmed nonmagnetic state)."], "substrate": {"about": "Its own lines are of a hole in a supercell of 64 atoms of the bulk crystal, at the slab's calculated lattice. The scales' crystals have lattices of their own, so even a pure metal's line can differ a little from the one that sets its scale.", "binding_energy_eV": {"Pt 4f7/2": {"r²SCAN": 71.06, "RPBE": 71.06, "PBEsol": 71.06}}, "clean_face's_work_function_eV": {"r²SCAN": 5.79, "RPBE": 5.53, "PBEsol": 5.84}, "work_function_with_the_species_in_r²SCAN_eV": 5.38}, "lines": [{"line": "Si 2p3/2", "atom": "Si1", "which_is": "Si in ClH2Si, bonded to 2 H and Cl, and to Pt of the surface", "atoms_like_it_with_itself": 1, "bond_lengths_ang": {"H": [1.48, 1.48], "Cl": [2.15], "surface Pt": [2.26]}, "height_over_the_clean_face's_outermost_heavy_atom_ang": 2.4, "binding_energy_eV": {"r²SCAN": 100.15, "RPBE": 100.17, "PBEsol": 100.15}, "shifts": [{"from": "free SiH2Cl2's Si bonded to 2 H and 2 Cl", "eV": {"r²SCAN": -2.91, "RPBE": -2.98, "PBEsol": -2.75}, "initial-state_part_in_r²SCAN_eV": -0.07, "final-state_part_in_r²SCAN_eV": -2.84}], "in_r²SCAN": {"bader_charge_without_and_with_the_hole_e": [2.52, 1.42], "species'_gain_of_bader_electrons_with_the_hole": 1.22, "correction_for_the_hole's_images_already_included_eV": -0.02}}, {"line": "Cl 2p3/2", "atom": "Cl2", "which_is": "Cl, bonded to 3 Pt of the surface", "atoms_like_it_with_itself": 1, "bond_lengths_ang": {"surface Pt": [2.47, 2.47, 2.48]}, "height_over_the_clean_face's_outermost_heavy_atom_ang": 1.8, "binding_energy_eV": {"r²SCAN": 198.41, "RPBE": 198.51, "PBEsol": 198.56}, "shifts": [{"from": "free SiH2Cl2's Cl bonded to Si", "eV": {"r²SCAN": -2.26, "RPBE": -2.34, "PBEsol": -2.06}, "initial-state_part_in_r²SCAN_eV": 1.68, "final-state_part_in_r²SCAN_eV": -3.94}], "in_r²SCAN": {"bader_charge_without_and_with_the_hole_e": [-0.32, 0.03], "species'_gain_of_bader_electrons_with_the_hole": 0.68, "correction_for_the_hole's_images_already_included_eV": 0.0}}, {"line": "Cl 2p3/2", "atom": "Cl3", "which_is": "Cl in ClH2Si, bonded to Si, and to Pt of the surface", "atoms_like_it_with_itself": 1, "bond_lengths_ang": {"Si": [2.15], "surface Pt": [2.6]}, "height_over_the_clean_face's_outermost_heavy_atom_ang": 2.6, "binding_energy_eV": {"r²SCAN": 198.63, "RPBE": 198.69, "PBEsol": 198.66}, "shifts": [{"from": "free SiH2Cl2's Cl bonded to Si", "eV": {"r²SCAN": -2.03, "RPBE": -2.16, "PBEsol": -1.95}, "initial-state_part_in_r²SCAN_eV": 1.0, "final-state_part_in_r²SCAN_eV": -3.03}], "in_r²SCAN": {"bader_charge_without_and_with_the_hole_e": [-0.65, -0.06], "species'_gain_of_bader_electrons_with_the_hole": 0.55, "correction_for_the_hole's_images_already_included_eV": -0.04}}, {"line": "Pt 4f7/2", "atom": "Pt4", "which_is": "surface Pt bonded to 9 Pt, and to Cl of the species", "atoms_like_it_with_itself": 4, "bond_lengths_ang": {"Pt": "2.66 to 2.98", "species Cl": [2.47]}, "height_over_the_clean_face's_outermost_heavy_atom_ang": 0.0, "binding_energy_eV": {"r²SCAN": 70.98, "RPBE": 70.95, "PBEsol": 70.95}, "shifts": [{"from": "the substrate's own line", "eV": {"r²SCAN": -0.08, "RPBE": -0.11, "PBEsol": -0.11}, "initial-state_part_in_r²SCAN_eV": -0.2, "final-state_part_in_r²SCAN_eV": 0.12}], "in_r²SCAN": {"bader_charge_without_and_with_the_hole_e": [0.05, 0.1], "range_of_the_like_atoms'_initial-state_shifts_from_this_one_eV": [-0.02, 0.05], "correction_for_the_hole's_images_already_included_eV": 0.0}}, {"line": "Pt 4f7/2", "atom": "Pt5", "which_is": "surface Pt bonded to 9 Pt, and to Si of the species", "atoms_like_it_with_itself": 1, "bond_lengths_ang": {"Pt": "2.72 to 2.89", "species Si": [2.26]}, "height_over_the_clean_face's_outermost_heavy_atom_ang": 0.2, "binding_energy_eV": {"r²SCAN": 71.72, "RPBE": 71.64, "PBEsol": 71.59}, "shifts": [{"from": "the substrate's own line", "eV": {"r²SCAN": 0.66, "RPBE": 0.58, "PBEsol": 0.52}, "initial-state_part_in_r²SCAN_eV": 0.14, "final-state_part_in_r²SCAN_eV": 0.52}], "in_r²SCAN": {"bader_charge_without_and_with_the_hole_e": [-0.62, -0.5], "correction_for_the_hole's_images_already_included_eV": 0.0}}], "agreement_of_the_functionals": {"shifts_whose_sign_they_agree_on": 4, "shifts_whose_sign_they_disagree_on": 0, "other_shifts_within_0.1_eV_of_zero_in_one_or_more": 1, "their_mean_span": "0.18 eV, or 11% of the shifts' mean size"}, "clean_face's_top_atoms'_binding_energies_in_r²SCAN_eV": ["Pt bonded to 9 Pt, 0.0 Å deep: 70.72", "Pt bonded to 12 Pt, 2.3 Å deep: 71.01"], "structure": {"about": "In Å, with z along the outward normal. The atoms with lines are numbered, and the rest of the species and the slab's nearest atoms follow.", "cell_ang": [[11.102, 0.0, 0.0], [-5.551, 9.615, 0.0], [0.0, 0.0, 20.0]], "atoms": ["Si1 0.00 0.00 0.00", "Cl2 -4.47 -0.50 -0.61", "Cl3 1.00 -1.88 0.26", "Pt4 -2.99 0.37 -2.39", "Pt5 -0.27 0.32 -2.22", "H -1.26 -0.19 0.76", "H 0.89 0.95 0.70", "Pt -4.47 -2.21 -2.38", "Pt -5.96 0.37 -2.39", "Pt 1.09 -2.13 -2.32", "Pt -1.69 1.09 -4.60", "Pt 2.44 0.34 -2.38", "Pt -1.68 2.76 -2.36", "Pt 1.08 2.73 -2.36", "Pt -4.46 1.12 -4.66", "Pt -4.47 2.76 -2.41", "Pt -3.08 -1.28 -4.66", "Pt -1.68 -2.13 -2.42", "Pt 1.07 1.12 -4.65", "Pt -0.29 -1.27 -4.64"]}, "run_times": ["the ground state of a slab in VASP, in PBEsol and then RPBE and then r²SCAN (69 atoms): 1,727 s on 16 vCPUs (Intel Xeon).", "a core hole of a slab in VASP, in PBEsol and then RPBE and then r²SCAN, 5 runs (69 atoms): 1,754 to 3,307 s each on 16 vCPUs (AMD EPYC, Intel Xeon)."]}